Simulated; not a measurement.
{"formula": "Ag5Au2Zn", "space_group": "Pbam", "property": "orbital make-up of the electronic states", "method": {"name": "r²SCAN, with Löwdin's projections of the states", "program": "our DFT code", "known_error": "In our tests on 61 crystals, our DFT code and VASP agreed within 0.05 eV on a centre and 1 point on a share nine times in ten, but another choice of orbitals often changes a share by 10 to 60% of itself, and typically moves a centre by 0.1 eV, or by 0.3 for an early metal's d and 0.7 for a metal's p."}, "notes": ["Our DFT code projects the states on free atoms' orbitals, made orthogonal by Löwdin's method, and our own script averages over energy, so counts and shares are approximate.", "A shell's centre is the mean energy of the middle 80% of its filled states, over all its element's atoms, and its marks are the means around their 10% and 90% points. Its count includes its share of the bonds, so a formally empty shell has one too.", "In our tests against measurement (in arXiv:1505.05245 and arXiv:2007.11150), r²SCAN put the d states of Zn and Cd 1.6 to 3.2 eV too high.", "Energies are from the Fermi level, and states are counted down to −12 eV, or −17 for Zn 3d. A shell may have gaps between its marks, so its centre is a mean and needn't be a level. Weight in a distant band can pull a mark far out, and the centre too.", "Densities of states are of both spins, and are converged to about 5%, except beside narrow peaks and in dips. Those at the Fermi level are averaged over about 0.1 eV, so beside a steep edge they take in its tail.", "These states are calculated without spin–orbit coupling, which would split Au 5d."], "caution": "Some of these results are doubtful; see the notes after them.", "structure": {"cell": {"a": 5.779, "b": 11.534, "c": 4.058}, "sites": [["Ag", "2a", 0, 0, 0], ["Ag", "4g", 0.0207, 0.2531, 0], ["Ag", "4h", 0.2321, 0.8722, 0.5], ["Au", "4h", 0.2272, 0.618, 0.5], ["Zn", "2c", 0, 0.5, 0]], "relaxed_in": "r²SCAN", "starting_structure": "a calculated one from the Alexandria database"}, "values": {"filled_shells": {"Ag 4d": {"electrons_per_atom": 9.9, "centre_eV": -4.84, "lower_mark_eV": -6.3, "upper_mark_eV": -3.3}, "Au 5d": {"electrons_per_atom": 9.8, "centre_eV": -4.56, "lower_mark_eV": -6.3, "upper_mark_eV": -3.1}, "Zn 3d": {"electrons_per_atom": 10.0, "centre_eV": -7.72, "lower_mark_eV": -7.8, "upper_mark_eV": -7.0}}, "states_at_the_fermi_level_per_eV_per_atom": 0.28, "mean_states_per_eV_per_atom_in_ranges_from_the_fermi_level": {"−1.5 to 0 eV": 0.25, "−0.3 to 0 eV": 0.23, "0 to 0.3 eV": 0.28, "0 to 1.5 eV": 0.25}, "shares_at_the_fermi_level_percent": {"Ag 4d": 10, "Au 5d": 7, "the rest": 83}, "states_at_the_fermi_level_per_eV_per_atom_of_its_element": {"Ag 4d": 0.043, "Au 5d": 0.079, "Zn 3d": 0.005}}, "ground_state": {"method": "r²SCAN", "program": "our DFT code", "energy_above_hull_meV_per_atom": 17, "magnetic_order": "none"}, "notes_on_the_results": {"notes": ["Within 1.5 eV of the Fermi level the density of states, per eV and atom and averaged over about 0.1 eV, is highest (0.29) at −1.25 eV. Within 1.5 eV of the Fermi level it is lowest (0.21) at −0.95 eV.", "The rest of the states lies in shells that aren't named, such as most elements' outer s, or in no orbital, as between the atoms. At the Fermi level it is so large that the named shells are a poor description. Most metals' empty p shells aren't projected on, so their neighbours' counts and shares take in part of that weight."]}, "run_times": {"this_property": ["Our DFT code, r²SCAN single point with density of states (16 atoms, 162 k-points, 1,152-point k-mesh for the density of states): 2.0 min on 16 vCPUs (Intel Xeon)."]}}